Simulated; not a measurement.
{"formula": "Sc2AuGe", "space_group": "P2_1/m", "property": "orbital make-up of the electronic states", "method": {"name": "r²SCAN, with Löwdin's projections of the states", "program": "our DFT code", "known_error": "In our tests on 61 crystals, our DFT code and VASP agreed within 0.05 eV on a centre and 1 point on a share nine times in ten, but another choice of orbitals often changes a share by 10 to 60% of itself, and typically moves a centre by 0.1 eV, or by 0.3 for an early metal's d and 0.7 for a metal's p."}, "notes": ["Our DFT code projects the states on free atoms' orbitals, made orthogonal by Löwdin's method, and our own script averages over energy, so counts and shares are approximate.", "A shell's centre is the mean energy of the middle 80% of its filled states, over all its element's atoms, and its marks are the means around their 10% and 90% points. Its count includes its share of the bonds, so a formally empty shell has one too.", "Energies are from the Fermi level, and states are counted down to −12 eV, or −17 for Sc 3d, Ge 4s and Ge 4p. A shell may have gaps between its marks, so its centre is a mean and needn't be a level. Weight in a distant band can pull a mark far out, and the centre too.", "Densities of states are of both spins, and are converged to about 5%, except beside narrow peaks and in dips. Those at the Fermi level are averaged over about 0.1 eV, so beside a steep edge they take in its tail.", "The rest of the states lies in shells that aren't named, such as most elements' outer s, or in no orbital, as between the atoms. Most metals' empty p shells aren't projected on, so their neighbours' counts and shares take in part of that weight.", "The d shell of Sc is wide enough to take in part of the neighbours' states, so its weight in the filled states and at the Fermi level can be too high.", "These states are calculated without spin–orbit coupling, which would split Au 5d."], "values": {"filled_shells": {"Sc 3d": {"electrons_per_atom": 1.8, "centre_eV": -2.19, "lower_mark_eV": -6.1, "upper_mark_eV": -0.2}, "Au 5d": {"electrons_per_atom": 9.5, "centre_eV": -5.53, "lower_mark_eV": -6.0, "upper_mark_eV": -4.6}, "Ge 4s": {"electrons_per_atom": 1.5, "centre_eV": -8.82, "lower_mark_eV": -10.0, "upper_mark_eV": -4.3}, "Ge 4p": {"electrons_per_atom": 3.5, "centre_eV": -2.66, "lower_mark_eV": -5.9, "upper_mark_eV": -1.1}}, "states_at_the_fermi_level_per_eV_per_atom": 0.68, "mean_states_per_eV_per_atom_in_ranges_from_the_fermi_level": {"−1.5 to 0 eV": 0.52, "−0.3 to 0 eV": 0.63, "0 to 0.3 eV": 0.88, "0 to 1.5 eV": 0.81}, "shares_at_the_fermi_level_percent": {"Sc 3d": 76, "Ge 4p": 5, "Au 5d": 3, "the rest": 16}, "states_at_the_fermi_level_per_eV_per_atom_of_its_element": {"Sc 3d": 1.04, "Au 5d": 0.068, "Ge 4s": 0.013, "Ge 4p": 0.13}}, "structure": {"cell": {"a": 5.508, "b": 4.11, "c": 7.502, "beta": 110.06}, "sites": [["Sc", "2e", 0.2161, 0.25, 0.4269], ["Sc", "2e", 0.2178, 0.25, 0.9303], ["Au", "2e", 0.6752, 0.25, 0.7938], ["Ge", "2e", 0.6739, 0.25, 0.2937]], "relaxed_in": "r²SCAN", "starting_structure": "a calculated one from the Alexandria database"}, "ground_state": {"method": "r²SCAN", "program": "our DFT code", "energy_above_hull_meV_per_atom": 41, "magnetic_order": "none"}, "notes_on_the_results": {"notes": ["Within 1.5 eV of the Fermi level the density of states, per eV and atom and averaged over about 0.1 eV, is highest (1.02) at the lower end of that range. Within 1.5 eV of the Fermi level it is lowest (0.12) at −0.55 eV."]}, "run_times": {"this_property": ["Our DFT code, r²SCAN single point with density of states (8 atoms, 315 k-points, 2,080-point k-mesh for the density of states): 30 s on 16 vCPUs (AMD EPYC)."]}}